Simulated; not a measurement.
{"formula": "Sr4SbS2", "space_group": "Cmcm", "property": "Bader charges", "method": {"name": "r²SCAN+rVV10, with Bader's analysis of the density", "program": "our DFT code", "known_error": "In our tests on over 100 crystals, our DFT code's and VASP's mean charges of an element differed by 0.01 e in the median, and by about 0.3 e at most, in perchlorates, where our DFT code's match a calculation with all the electrons."}, "notes": ["Sites are numbered by element in the order of the structure's list, and are given only where an element's atoms differ by 0.05 e or more.", "A Bader charge is not an oxidation state: in a salt it's usually smaller, and in an alloy it also counts how the atoms share the space.", "Our own script averages the atoms' charges, and gives any maximum of the density on a bond between two like atoms of a non-metal or metalloid to those atoms.", "The values leave out spin–orbit coupling.", "The remaining notes are on the crystal's structure and ground state.", "r²SCAN+rVV10 can choose the wrong magnetic order, or give one to a crystal that really has none."], "caution": "The crystal's structure or ground state is in some doubt; see the notes after the results.", "values": {"mean_charges_e": {"Sr": 1.39, "Sb": -2.06, "S": -1.57}, "charges_of_unlike_sites_e": {"Sr1": 1.5, "Sr2": 1.32, "Sr3": 1.36}, "mean_basin_volumes_Å3": {"Sr": 21.8, "Sb": 58.7, "S": 37.1}, "electrons_outside_the_atoms_per_formula_unit": 0.33}, "structure": {"cell": {"a": 4.446, "b": 14.096, "c": 14.455}, "sites": [["Sr", "4a", 0, 0, 0], ["Sr", "4c", 0, 0.4402, 0.25], ["Sr", "8f", 0, 0.2679, 0.621], ["Sb", "4c", 0, 0.1124, 0.25], ["S", "8f", 0, 0.3671, 0.0558]], "relaxed_in": "r²SCAN+rVV10", "starting_structure": "a calculated one from the Alexandria database"}, "ground_state": {"method": "r²SCAN+rVV10", "program": "our DFT code", "energy_above_hull_meV_per_atom": 68, "magnetic_order": "antiferromagnetic"}, "notes_on_the_results": {"notes": ["The density has maxima away from the nuclei, whose 0.33 electrons per formula unit belong to no atom.", "The basins leave out 3% of the cell, where the density is under 0.001 electrons per bohr³ or belongs to no atom.", "The remaining notes are on the crystal's structure and ground state.", "In r²SCAN+rVV10, a gap as narrow as this crystal's is often half the real one, or less."]}, "run_times": {"this_property": ["Our DFT code, r²SCAN+rVV10 single point with Bader charges (28 atoms, 96 k-points, spin-polarised): 2.0 min on 16 vCPUs (AMD EPYC)."]}}